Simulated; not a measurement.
{"formula": "SrF2", "space_group": "Fm-3m", "property": "the elastic constants, and the bulk, shear and Young's moduli", "method": {"name": "small strains, starting from the crystal as relaxed in BLYP", "program": "our DFT code", "run_in": "BLYP", "as_run": ["Our DFT code strained the relaxed crystal, in BLYP."], "in_general": "The cell is strained slightly along each independent direction, its atoms are relaxed, and the elastic constants are read from the stresses, in the ground state's own method and magnetic order. The moduli are Hill's means for a dense polycrystal at 0 K. They say how a perfect crystal gives at first, and nothing of when it yields or breaks. Our DFT code, VASP or ABINIT gives the forces and stresses, and our own scripts fit the constants to them. Outside our DFT code they also relax the atoms, and they correct VASP's stress for its cutoff."}, "notes": ["Our DFT code strained the relaxed crystal, in BLYP."], "values": {"bulk_modulus_in_GPa": 62, "shear_modulus_in_GPa": 31, "Young's_modulus_in_GPa": 80}, "structure": {"cell": {"a": 5.908}, "sites": [["Sr", "4a", 0, 0, 0], ["F", "8c", 0.25, 0.25, 0.25]], "relaxed_in": "BLYP", "starting_structure": "a measured one from the Crystallography Open Database"}, "notes_on_the_results": {"notes": ["Elastic constants in GPa (atoms relaxed under strains of about 1%): C₁₁ = 113, C₁₂ = 37.2, C₄₄ = 27.1.", "A polycrystal, by Hill's mean: bulk modulus 62.4 GPa, shear modulus 30.9 GPa, Young's modulus 79.6 GPa, Poisson's ratio 0.29."]}, "run_times": {"this_calculation": ["Our DFT code, BLYP relaxation in a fixed cell for the elastic constants, 2 runs (3 atoms, 7×7×7 k-mesh, 3 steps): 3 s each on 4 vCPUs (Intel Xeon)."]}}